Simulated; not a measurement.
{"material": "Yb₃Si₅ on F-terminated diamond(001)", "family": "contacts to diamond", "design": {"semiconductor": "diamond", "face": "(001)", "contact": "Yb3Si5", "termination": "F"}, "name": "Yb₃Si₅ on F-terminated diamond(001)", "semiconductor": "diamond", "semiconductor_face": "(001)", "contact": "Yb3Si5", "contact_structure": "AlB₂ type with ordered vacancies", "contact_space_group": "P-62m", "spin": "none, so any magnetic order is left out", "terminating_element": "F", "segregated_element": null, "method": "Periodic cells of alternating semiconductor and contact, each with two interfaces and its own orientation of the contact, which takes the strain. The learned potential PET-MAD chose each cell's endings and arrangement. Our DFT code then relaxed all but the semiconductor's middle in r²SCAN (PAW, 480 eV). The shape in which the cell was searched couldn't hold the diamond's dimers in straight rows, so after its relaxation it was doubled, its dimers were aligned, and the potential and then r²SCAN relaxed it again, on the same k-points. A barrier joins r²SCAN's Fermi level to the bulk's HSE06 band edges through the electrostatic potential in that middle, with spin–orbit coupling in the valence edge. It and the interface energy are means of the cell's two interfaces. The interface energy is against the bulk semiconductor and the strained contact, whose strain energy is r²SCAN's, at the chemical potentials given, which are in the middle of any range that is left free, and against the pure element for any added atoms. What any stress in that crystal adds to their difference is taken out. The comparison with measurements doesn't test that strain energy. The interface energy with no reservoir has each cell at the potentials that favour it least, of those that the two crystals allow. A relaxation has settled once its forces are under 0.12 eV/Å and the next step promises under 0.03 eV, or once they are under 0.35 eV/Å and two steps have gained under 0.03 eV.", "check_against_measurements": {"summary": "This method failed its comparison with measurements on such contacts. Against published hole barriers of 38 contacts on bare or terminated diamond, it was 0.62 eV off (root mean square), and 0.31 eV too high on average. The difference between two contacts or terminations was 0.66 eV off, which ties with the 0.67 eV of predicting none. Compounds and interface energies are unchecked. That comparison came before terminated faces were made to keep their order, and a rerun of most of those cases was no better. The calculated gap is 5.30 eV, against a measured 5.47 (as quoted by Baumann and Nemanich, Journal of Applied Physics 83, 2072, 1998). So these values are this method's, and aren't known to be a real contact's.", "properties": {}}, "notes": ["with one cell, the barrier is that of the arrangement found, and another search could give a different one", "the interface energy includes the added atoms' binding, against their own gas or crystal, so it can be negative", "every interface is clean and at 0 K; the search lets the outer 3 to 4 Å of each crystal mix, which for a reactive metal can take up most or all of the contact, as that may be only 11 Å thick", "the search is short and can miss the lowest arrangement, and the barriers have no image lowering or band bending", "the k-mesh is shifted to leave out the zone's centre, so states at a band's very edge aren't sampled; a negative barrier means that the Fermi level lies in the band, and its size is rough", "VASP supplied the band edges' small steps from the k-mesh to the true extrema, and the spin–orbit shift", "each face has one terminating atom for each of its outer atoms, and the search favoured arrangements that keep that layer on it under the contact"], "caution": "Some of these results are doubtful; see the notes after them.", "electron_barrier_eV": 0.34, "hole_barrier_eV": 4.96, "hse06_band_gap_eV": 5.3, "interface_energy_J_per_m2": -3.23, "interface_energy_with_no_reservoir_J_per_m2": -3.05, "values_are": "means over the cells", "cells_without_a_result": 0, "barrier_standard_error_eV": 0.23, "barrier_standard_error_is": "from the 0.23 eV by which such a contact's cells usually scatter", "chemical_potentials_against_the_elements_eV": {"C": 0.0, "Yb": -0.79, "Si": -0.47}, "cells": [{"contact_face": "(10-11)", "contact_strains_percent": [6.9, 0.5], "area_angstrom2": 101.4, "formula": "C288F32Si32Yb22", "electron_barrier_eV": 0.34, "hole_barrier_eV": 4.96, "interface_energy_J_per_m2": -3.23, "k_mesh": [4, 2, 1], "largest_force_eV_per_angstrom": 0.304, "relaxation_settled": true, "thickest_mixed_layer_angstrom": 0.0, "contact_atoms": 54, "contact_atoms_over_3.6_angstrom_from_the_semiconductors": 54, "structure_from_the_learned_potential": {"lattice_angstrom": [[-5.035, 5.035, 0.0], [-5.035, -15.106, 0.0], [0.594, -3.165, 32.972]], "species": ["Si", "Si", "Yb", "Si", "Si", "Yb", "Si", "Yb", "F", "F", "F", "F", "F", "F", "F", "F", "C", "C", "C", "C", "C", "C", "C", "C", "C", "C", "C", "C", "C", "C", "C", "C", "C", "C", "C", "C", "C", "C", "C", "C", "C", "C", "C", "C", "C", "C", "C", "C", "C", "C", "C", "C", "C", "C", "C", "C", "C", "C", "C", "C", "C", "C", "C", "C", "C", "C", "C", "C", "C", "C", "C", "C", "C", "C", "C", "C", "C", "C", "C", "C", "C", "C", "C", "C", "C", "C", "C", "C", "C", "C", "C", "C", "C", "C", "C", "C", "C", "C", "C", "C", "C", "C", "C", "C", "C", "C", "C", "C", "C", "C", "C", "C", "C", "C", "C", "C", "C", "C", "C", "C", "C", "C", "C", "C", "C", "C", "C", "C", "C", "C", "C", "C", "C", "C", "C", "C", "C", "C", "C", "C", "C", "C", "C", "C", "C", "C", "C", "C", "C", "C", "C", "C", "C", "C", "C", "C", "C", "C", "C", "C", "F", "F", "F", "F", "F", "F", "F", "F", "Yb", "Si", "Yb", "Si", "Si", "Yb", "Si", "Si", "Yb", "Si", "Yb", "Si", "Si", "Yb", "Si", "Si", "Yb", "Si", "Yb", "Si", "Si", "Yb", "Si", "Si", "Yb", "Si", "Yb", "F", "F", "F", "F", "F", "F", "F", "F", "C", "C", "C", "C", "C", "C", "C", "C", "C", "C", "C", "C", "C", "C", "C", "C", "C", "C", "C", "C", "C", "C", "C", "C", "C", "C", "C", "C", "C", "C", "C", "C", "C", "C", "C", "C", "C", "C", "C", "C", "C", "C", "C", "C", "C", "C", "C", "C", "C", "C", "C", "C", "C", "C", "C", "C", "C", "C", "C", "C", "C", "C", "C", "C", "C", "C", "C", "C", "C", "C", "C", "C", "C", "C", "C", "C", "C", "C", "C", "C", "C", "C", "C", "C", "C", "C", "C", "C", "C", "C", "C", "C", "C", "C", "C", "C", "C", "C", "C", "C", "C", "C", "C", "C", "C", "C", "C", "C", "C", "C", "C", "C", "C", "C", "C", "C", "C", "C", "C", "C", "C", "C", "C", "C", "C", "C", "C", "C", "C", "C", "C", "C", "C", "C", "C", "C", "C", "C", "C", "C", "C", "C", "C", "C", "F", "F", "F", "F", "F", "F", "F", "F", "Yb", "Si", "Yb", "Si", "Si", "Yb", "Si", "Si", "Yb", "Si", "Yb", "Si", "Si", "Yb", "Si", "Si", "Yb", "Si", "Yb"], "cartesian_positions_angstrom": [[-1.325, 1.315, -13.98], [-4.77, 4.537, -13.949], [-2.413, -1.553, -13.482], [-5.269, -2.533, -12.858], [-3.574, -4.211, -12.799], [-3.815, 2.177, -11.967], [-4.688, -0.582, -11.934], [-2.45, -6.325, -10.951], [-3.773, 2.516, -9.24], [-1.257, -0.004, -9.223], [-1.259, -2.493, -9.23], [-6.301, -2.525, -9.226], [-3.774, -2.527, -9.212], [-3.778, -5.065, -9.22], [-6.302, 0.002, -9.223], [-3.764, -0.014, -9.193], [-3.777, -2.971, -7.927], [-1.264, -2.963, -7.934], [-3.78, 2.061, -7.916], [-3.778, 0.451, -7.912], [-1.262, 0.451, -7.894], [-3.774, -4.582, -7.903], [-6.295, -2.973, -7.9], [-6.299, 0.461, -7.905], [-5.043, 2.442, -7.136], [-2.52, -2.594, -7.134], [-5.036, -2.596, -7.13], [-0.001, 0.072, -7.118], [-2.524, 0.077, -7.123], [-5.034, -4.96, -7.134], [-5.039, 0.078, -7.131], [-2.518, -4.958, -7.126], [-5.034, 3.771, -6.309], [-2.52, -3.772, -6.144], [-5.041, 1.26, -6.148], [-2.52, -1.261, -6.311], [-5.036, -3.775, -6.145], [-2.519, -6.293, -6.31], [-5.04, -1.259, -6.313], [-2.517, 1.263, -6.146], [-1.26, -1.262, -5.383], [-3.779, 1.262, -5.296], [-3.78, -3.776, -5.29], [-6.297, -1.259, -5.38], [-3.776, 3.778, -5.378], [-1.262, -3.775, -5.29], [-3.778, -6.291, -5.381], [-3.78, -1.259, -5.382], [-6.293, -2.51, -4.449], [-3.777, 2.531, -4.446], [-3.777, -0.01, -4.448], [-1.259, -2.51, -4.448], [-6.294, -0.007, -4.449], [-3.777, -2.507, -4.446], [-1.26, -0.01, -4.449], [-3.776, -5.046, -4.445], [-2.518, -5.036, -3.561], [-2.518, -2.518, -3.561], [-2.518, 0.0, -3.561], [-5.036, -2.518, -3.561], [-5.036, 0.0, -3.561], [-5.036, 2.518, -3.561], [-2.518, -7.553, -3.561], [-5.036, -5.036, -3.561], [-2.518, -3.777, -2.67], [-2.518, -1.259, -2.67], [-2.518, 1.259, -2.67], [-5.036, -1.259, -2.67], [-5.036, 1.259, -2.67], [-5.036, 3.777, -2.67], [-2.518, -6.294, -2.67], [-5.036, -3.777, -2.67], [-6.294, -1.259, -1.78], [-6.294, 1.259, -1.78], [-1.259, -1.259, -1.78], [-3.777, -3.777, -1.78], [-3.777, -1.259, -1.78], [-3.777, 1.259, -1.78], [-6.294, -3.777, -1.78], [-1.259, 1.259, -1.78], [-6.294, 0.0, -0.89], [-1.259, -2.518, -0.89], [-1.259, 0.0, -0.89], [-3.777, -2.518, -0.89], [-3.777, 0.0, -0.89], [-3.777, 2.518, -0.89], [-6.294, -2.518, -0.89], [-3.777, -5.036, -0.89], [-5.036, -2.518, 0.0], [-5.036, 0.0, 0.0], [-5.036, 2.518, 0.0], [-2.518, -5.036, 0.0], [-2.518, -2.518, 0.0], [-2.518, 0.0, 0.0], [-5.036, -5.036, 0.0], [-2.518, -7.553, 0.0], [-5.036, -1.259, 0.89], [-5.036, 1.259, 0.89], [-5.036, 3.777, 0.89], [-2.518, -3.777, 0.89], [-2.518, -1.259, 0.89], [-2.518, 1.259, 0.89], [-5.036, -3.777, 0.89], [-2.518, -6.294, 0.89], [-3.777, -3.777, 1.78], [-3.777, -1.259, 1.78], [-3.777, 1.259, 1.78], [-6.294, -1.259, 1.78], [-6.294, 1.259, 1.78], [-1.259, -1.259, 1.78], [-1.259, 1.259, 1.78], [-6.294, -3.777, 1.78], [-3.777, -2.518, 2.67], [-3.777, 0.0, 2.67], [-3.777, 2.518, 2.67], [-6.294, 0.0, 2.67], [-1.259, -2.518, 2.67], [-1.259, 0.0, 2.67], [-3.777, -5.036, 2.67], [-6.294, -2.518, 2.67], [-2.518, -5.036, 3.561], [-2.518, -2.518, 3.561], [-2.518, 0.0, 3.561], [-5.036, -2.518, 3.561], [-5.036, 0.0, 3.561], [-5.036, 2.518, 3.561], [-2.518, -7.553, 3.561], [-5.036, -5.036, 3.561], [-2.521, -1.26, 4.496], [-5.029, -3.778, 4.408], [-2.518, -6.294, 4.493], [-5.029, 1.259, 4.404], [-5.032, 3.776, 4.499], [-2.514, -3.775, 4.405], [-5.036, -1.259, 4.498], [-2.516, 1.259, 4.405], [-1.258, -1.252, 5.424], [-6.295, -1.258, 5.426], [-3.78, -1.26, 5.43], [-6.286, 1.263, 5.256], [-6.289, -3.772, 5.26], [-3.776, -6.291, 5.43], [-3.773, -3.772, 5.263], [-3.774, 1.259, 5.264], [-6.294, 0.077, 6.244], [-3.777, -2.591, 6.25], [-1.256, 0.081, 6.244], [-1.252, -2.585, 6.24], [-3.77, 2.446, 6.253], [-6.283, -2.592, 6.241], [-3.772, 0.073, 6.252], [-3.773, -4.956, 6.25], [-2.512, -2.969, 7.009], [-5.032, 0.455, 7.014], [-2.515, -4.569, 7.02], [-5.03, 2.062, 7.016], [-5.034, 5.482, 7.03], [-2.512, 0.457, 7.034], [-5.033, -2.965, 7.047], [-2.51, 2.074, 7.053], [-2.536, -7.523, 8.297], [-5.034, -2.481, 8.32], [-5.039, 0.004, 8.336], [-2.496, -2.516, 8.334], [-2.514, -5.011, 8.343], [-2.514, 2.517, 8.352], [-5.024, 2.492, 8.351], [-2.508, -0.009, 8.35], [-6.26, 1.204, 10.126], [-6.98, -1.6, 11.045], [-2.192, 0.05, 11.091], [-3.356, -2.712, 11.932], [-5.034, -1.025, 11.985], [-6.013, -3.882, 12.589], [-4.537, 0.997, 13.078], [-1.321, -2.448, 13.104], [-2.501, -5.198, 13.712], [-1.056, -0.43, 14.248], [-3.812, -1.533, 14.893], [-4.993, -4.444, 15.44], [-6.63, -2.706, 15.467], [-5.219, 2.043, 16.048], [-2.992, -4.103, 16.62], [-6.285, -0.706, 16.644], [-1.645, 0.638, 17.203], [-2.748, -2.122, 17.844], [-5.536, -3.199, 18.38], [-3.845, -6.241, -13.974], [-7.289, -3.012, -13.956], [-4.928, -9.107, -13.492], [-7.777, -10.082, -12.863], [-6.089, -11.762, -12.803], [-6.339, -5.37, -11.981], [-7.194, -8.131, -11.935], [-4.963, -13.9, -11.007], [-6.282, -5.014, -9.252], [-3.786, -7.557, -9.235], [-3.774, -10.071, -9.223], [-8.817, -10.092, -9.206], [-6.311, -10.102, -9.209], [-6.291, -12.597, -9.227], [-8.831, -7.546, -9.206], [-6.279, -7.486, -9.182], [-6.298, -9.623, -7.932], [-3.779, -9.627, -7.926], [-6.291, -4.582, -7.925], [-6.295, -8.002, -7.914], [-3.784, -8.015, -7.904], [-6.298, -13.043, -7.902], [-8.813, -9.614, -7.886], [-8.814, -8.007, -7.894], [-7.551, -4.96, -7.14], [-5.041, -9.996, -7.136], [-7.551, -9.994, -7.126], [-2.519, -7.626, -7.134], [-5.043, -7.634, -7.122], [-7.557, -12.658, -7.135], [-7.553, -7.632, -7.124], [-5.039, -12.666, -7.123], [-7.551, -3.776, -6.149], [-5.039, -11.329, -6.311], [-7.553, -6.296, -6.314], [-5.035, -8.819, -6.144], [-7.555, -11.327, -6.311], [-5.042, -13.848, -6.136], [-7.555, -8.813, -6.138], [-5.036, -6.296, -6.312], [-3.774, -8.814, -5.293], [-6.295, -6.296, -5.379], [-6.297, -11.328, -5.379], [-8.816, -8.814, -5.29], [-6.294, -3.774, -5.293], [-3.777, -11.332, -5.38], [-6.3, -13.847, -5.287], [-6.295, -8.814, -5.288], [-8.812, -10.08, -4.444], [-6.295, -5.041, -4.452], [-6.294, -7.548, -4.448], [-3.776, -10.083, -4.448], [-8.812, -7.546, -4.446], [-6.293, -10.078, -4.447], [-3.776, -7.54, -4.448], [-6.294, -12.581, -4.448], [-5.035, -12.589, -3.561], [-5.035, -10.071, -3.561], [-5.035, -7.553, -3.561], [-7.553, -10.071, -3.561], [-7.553, -7.553, -3.561], [-7.553, -5.036, -3.561], [-5.035, -15.106, -3.561], [-7.553, -12.589, -3.561], [-5.035, -11.33, -2.67], [-5.035, -8.812, -2.67], [-5.035, -6.294, -2.67], [-7.553, -8.812, -2.67], [-7.553, -6.294, -2.67], [-7.553, -3.777, -2.67], [-5.035, -13.848, -2.67], [-7.553, -11.33, -2.67], [-8.812, -8.812, -1.78], [-8.812, -6.294, -1.78], [-3.777, -8.812, -1.78], [-6.294, -11.33, -1.78], [-6.294, -8.812, -1.78], [-6.294, -6.294, -1.78], [-8.812, -11.33, -1.78], [-3.777, -6.294, -1.78], [-8.812, -7.553, -0.89], [-3.777, -10.071, -0.89], [-3.777, -7.553, -0.89], [-6.294, -10.071, -0.89], [-6.294, -7.553, -0.89], [-6.294, -5.036, -0.89], [-8.812, -10.071, -0.89], [-6.294, -12.589, -0.89], [-7.553, -10.071, 0.0], [-7.553, -7.553, 0.0], [-7.553, -5.036, 0.0], [-5.035, -12.589, 0.0], [-5.035, -10.071, 0.0], [-5.035, -7.553, 0.0], [-7.553, -12.589, 0.0], [-5.035, -15.106, 0.0], [-7.553, -8.812, 0.89], [-7.553, -6.294, 0.89], [-7.553, -3.777, 0.89], [-5.035, -11.33, 0.89], [-5.035, -8.812, 0.89], [-5.035, -6.294, 0.89], [-7.553, -11.33, 0.89], [-5.035, -13.848, 0.89], [-6.294, -11.33, 1.78], [-6.294, -8.812, 1.78], [-6.294, -6.294, 1.78], [-8.812, -8.812, 1.78], [-8.812, -6.294, 1.78], [-3.777, -8.812, 1.78], [-3.777, -6.294, 1.78], [-8.812, -11.33, 1.78], [-6.294, -10.071, 2.67], [-6.294, -7.553, 2.67], [-6.294, -5.036, 2.67], [-8.812, -7.553, 2.67], [-3.777, -10.071, 2.67], [-3.777, -7.553, 2.67], [-6.294, -12.589, 2.67], [-8.812, -10.071, 2.67], [-5.035, -12.589, 3.561], [-5.035, -10.071, 3.561], [-5.035, -7.553, 3.561], [-7.553, -10.071, 3.561], [-7.553, -7.553, 3.561], [-7.553, -5.036, 3.561], [-5.035, -15.106, 3.561], [-7.553, -12.589, 3.561], [-5.032, -8.812, 4.403], [-7.55, -11.33, 4.495], [-5.029, -13.846, 4.406], [-7.549, -6.294, 4.496], [-7.552, -3.776, 4.406], [-5.034, -11.331, 4.498], [-7.544, -8.814, 4.405], [-5.032, -6.293, 4.499], [-3.779, -8.813, 5.26], [-8.806, -8.815, 5.259], [-6.283, -8.808, 5.262], [-8.81, -6.294, 5.426], [-8.807, -11.325, 5.43], [-6.291, -13.845, 5.26], [-6.292, -11.323, 5.43], [-6.288, -6.296, 5.432], [-8.805, -7.628, 6.242], [-6.291, -9.99, 6.25], [-3.778, -7.627, 6.243], [-3.77, -9.998, 6.249], [-6.284, -4.956, 6.248], [-8.81, -9.991, 6.245], [-6.285, -7.626, 6.255], [-6.291, -12.662, 6.246], [-5.028, -9.614, 7.021], [-7.547, -8.009, 7.017], [-5.03, -13.052, 7.007], [-7.544, -4.568, 7.017], [-7.548, -2.961, 7.017], [-5.027, -8.008, 7.04], [-7.552, -9.618, 7.041], [-5.029, -4.578, 7.042], [-5.038, -15.152, 8.302], [-7.551, -10.066, 8.327], [-7.513, -7.533, 8.334], [-5.038, -10.067, 8.343], [-5.04, -12.568, 8.317], [-5.021, -5.057, 8.332], [-7.531, -5.019, 8.348], [-5.026, -7.57, 8.365], [-8.777, -6.355, 10.049], [-9.499, -9.162, 11.027], [-4.703, -7.508, 11.087], [-5.867, -10.272, 11.904], [-7.551, -8.582, 11.962], [-8.532, -11.431, 12.59], [-7.056, -6.561, 13.055], [-3.835, -10.004, 13.081], [-5.015, -12.751, 13.695], [-3.571, -7.989, 14.239], [-6.328, -9.09, 14.875], [-7.51, -12.001, 15.435], [-9.144, -10.258, 15.464], [-7.736, -5.512, 16.038], [-5.507, -11.657, 16.61], [-8.798, -8.258, 16.635], [-4.166, -6.917, 17.202], [-5.262, -9.677, 17.835], [-8.05, -10.752, 18.372]]}, "structure_relaxed_in_r2scan": {"lattice_angstrom": [[-5.035, 5.035, 0.0], [-5.035, -15.106, 0.0], [0.743, -3.026, 33.073]], "species": ["Si", "Si", "Yb", "Si", "Si", "Yb", "Si", "Yb", "F", "F", "F", "F", "F", "F", "F", "F", "C", "C", "C", "C", "C", "C", "C", "C", "C", "C", "C", "C", "C", "C", "C", "C", "C", "C", "C", "C", "C", "C", "C", "C", "C", "C", "C", "C", "C", "C", "C", "C", "C", "C", "C", "C", "C", "C", "C", "C", "C", "C", "C", "C", "C", "C", "C", "C", "C", "C", "C", "C", "C", "C", "C", "C", "C", "C", "C", "C", "C", "C", "C", "C", "C", "C", "C", "C", "C", "C", "C", "C", "C", "C", "C", "C", "C", "C", "C", "C", "C", "C", "C", "C", "C", "C", "C", "C", "C", "C", "C", "C", "C", "C", "C", "C", "C", "C", "C", "C", "C", "C", "C", "C", "C", "C", "C", "C", "C", "C", "C", "C", "C", "C", "C", "C", "C", "C", "C", "C", "C", "C", "C", "C", "C", "C", "C", "C", "C", "C", "C", "C", "C", "C", "C", "C", "C", "C", "C", "C", "C", "C", "C", "C", "F", "F", "F", "F", "F", "F", "F", "F", "Yb", "Si", "Yb", "Si", "Si", "Yb", "Si", "Si", "Yb", "Si", "Yb", "Si", "Si", "Yb", "Si", "Si", "Yb", "Si", "Yb", "Si", "Si", "Yb", "Si", "Si", "Yb", "Si", "Yb", "F", "F", "F", "F", "F", "F", "F", "F", "C", "C", "C", "C", "C", "C", "C", "C", "C", "C", "C", "C", "C", "C", "C", "C", "C", "C", "C", "C", "C", "C", "C", "C", "C", "C", "C", "C", "C", "C", "C", "C", "C", "C", "C", "C", "C", "C", "C", "C", "C", "C", "C", "C", "C", "C", "C", "C", "C", "C", "C", "C", "C", "C", "C", "C", "C", "C", "C", "C", "C", "C", "C", "C", "C", "C", "C", "C", "C", "C", "C", "C", "C", "C", "C", "C", "C", "C", "C", "C", "C", "C", "C", "C", "C", "C", "C", "C", "C", "C", "C", "C", "C", "C", "C", "C", "C", "C", "C", "C", "C", "C", "C", "C", "C", "C", "C", "C", "C", "C", "C", "C", "C", "C", "C", "C", "C", "C", "C", "C", "C", "C", "C", "C", "C", "C", "C", "C", "C", "C", "C", "C", "C", "C", "C", "C", "C", "C", "C", "C", "C", "C", "C", "C", "F", "F", "F", "F", "F", "F", "F", "F", "Yb", "Si", "Yb", "Si", "Si", "Yb", "Si", "Si", "Yb", "Si", "Yb", "Si", "Si", "Yb", "Si", "Si", "Yb", "Si", "Yb"], "cartesian_positions_angstrom": [[-1.357, 1.33, -14.256], [-4.85, 4.547, -14.035], [-2.571, -1.471, -13.774], [-5.261, -2.52, -13.087], [-3.595, -4.215, -12.992], [-3.835, 2.124, -12.753], [-4.748, -0.502, -12.158], [-2.406, -6.318, -11.484], [-3.779, 2.526, -9.208], [-1.254, 0.001, -9.21], [-1.26, -2.5, -9.202], [-6.299, -2.512, -9.215], [-3.773, -2.513, -9.204], [-3.767, -5.042, -9.204], [-6.302, -0.006, -9.204], [-3.771, -0.021, -9.187], [-3.774, -2.965, -7.936], [-1.259, -2.962, -7.932], [-3.784, 2.062, -7.933], [-3.778, 0.448, -7.923], [-1.261, 0.454, -7.915], [-3.769, -4.583, -7.917], [-6.296, -2.967, -7.921], [-6.294, 0.458, -7.919], [-5.038, 2.438, -7.13], [-2.518, -2.597, -7.131], [-5.032, -2.595, -7.134], [0.004, 0.082, -7.129], [-2.521, 0.078, -7.125], [-5.032, -4.957, -7.129], [-5.036, 0.078, -7.127], [-2.513, -4.955, -7.123], [-5.033, 3.778, -6.317], [-2.518, -3.772, -6.14], [-5.038, 1.257, -6.144], [-2.515, -1.26, -6.313], [-5.036, -3.775, -6.145], [-2.516, -6.296, -6.311], [-5.038, -1.26, -6.313], [-2.516, 1.257, -6.142], [-1.255, -1.261, -5.39], [-3.777, 1.258, -5.292], [-3.778, -3.774, -5.292], [-6.292, -1.257, -5.385], [-3.779, 3.777, -5.384], [-1.26, -3.779, -5.29], [-3.777, -6.294, -5.387], [-3.776, -1.255, -5.391], [-6.294, -2.507, -4.447], [-3.777, 2.527, -4.448], [-3.775, -0.01, -4.45], [-1.258, -2.508, -4.448], [-6.295, -0.01, -4.444], [-3.778, -2.504, -4.451], [-1.259, -0.013, -4.448], [-3.777, -5.043, -4.449], [-2.518, -5.036, -3.561], [-2.518, -2.518, -3.561], [-2.518, 0.0, -3.561], [-5.036, -2.518, -3.561], [-5.036, 0.0, -3.561], [-5.036, 2.518, -3.561], [-2.518, -7.553, -3.561], [-5.036, -5.036, -3.561], [-2.518, -3.777, -2.67], [-2.518, -1.259, -2.67], [-2.518, 1.259, -2.67], [-5.036, -1.259, -2.67], [-5.036, 1.259, -2.67], [-5.036, 3.777, -2.67], [-2.518, -6.294, -2.67], [-5.036, -3.777, -2.67], [-6.294, -1.259, -1.78], [-6.294, 1.259, -1.78], [-1.259, -1.259, -1.78], [-3.777, -3.777, -1.78], [-3.777, -1.259, -1.78], [-3.777, 1.259, -1.78], [-6.294, -3.777, -1.78], [-1.259, 1.259, -1.78], [-6.294, 0.0, -0.89], [-1.259, -2.518, -0.89], [-1.259, 0.0, -0.89], [-3.777, -2.518, -0.89], [-3.777, 0.0, -0.89], [-3.777, 2.518, -0.89], [-6.294, -2.518, -0.89], [-3.777, -5.036, -0.89], [-5.036, -2.518, 0.0], [-5.036, 0.0, 0.0], [-5.036, 2.518, 0.0], [-2.518, -5.036, 0.0], [-2.518, -2.518, 0.0], [-2.518, 0.0, 0.0], [-5.036, -5.036, 0.0], [-2.518, -7.553, 0.0], [-5.036, -1.259, 0.89], [-5.036, 1.259, 0.89], [-5.036, 3.777, 0.89], [-2.518, -3.777, 0.89], [-2.518, -1.259, 0.89], [-2.518, 1.259, 0.89], [-5.036, -3.777, 0.89], [-2.518, -6.294, 0.89], [-3.777, -3.777, 1.78], [-3.777, -1.259, 1.78], [-3.777, 1.259, 1.78], [-6.294, -1.259, 1.78], [-6.294, 1.259, 1.78], [-1.259, -1.259, 1.78], [-1.259, 1.259, 1.78], [-6.294, -3.777, 1.78], [-3.777, -2.518, 2.67], [-3.777, 0.0, 2.67], [-3.777, 2.518, 2.67], [-6.294, 0.0, 2.67], [-1.259, -2.518, 2.67], [-1.259, 0.0, 2.67], [-3.777, -5.036, 2.67], [-6.294, -2.518, 2.67], [-2.518, -5.036, 3.561], [-2.518, -2.518, 3.561], [-2.518, 0.0, 3.561], [-5.036, -2.518, 3.561], [-5.036, 0.0, 3.561], [-5.036, 2.518, 3.561], [-2.518, -7.553, 3.561], [-5.036, -5.036, 3.561], [-2.517, -1.258, 4.498], [-5.034, -3.777, 4.407], [-2.517, -6.294, 4.498], [-5.034, 1.258, 4.406], [-5.035, 3.777, 4.496], [-2.519, -3.777, 4.404], [-5.036, -1.258, 4.498], [-2.516, 1.259, 4.409], [-1.258, -1.259, 5.422], [-6.294, -1.258, 5.422], [-3.778, -1.256, 5.422], [-6.292, 1.258, 5.253], [-6.293, -3.777, 5.257], [-3.775, -6.295, 5.422], [-3.775, -3.778, 5.257], [-3.776, 1.262, 5.256], [-6.294, 0.078, 6.241], [-3.775, -2.596, 6.238], [-1.262, 0.079, 6.235], [-1.254, -2.596, 6.24], [-3.771, 2.445, 6.247], [-6.293, -2.597, 6.235], [-3.776, 0.078, 6.243], [-3.776, -4.958, 6.246], [-2.516, -2.974, 7.026], [-5.034, 0.452, 7.035], [-2.517, -4.584, 7.033], [-5.03, 2.062, 7.033], [-5.039, 5.481, 7.028], [-2.516, 0.447, 7.042], [-5.035, -2.968, 7.037], [-2.514, 2.069, 7.049], [-2.523, -7.529, 8.3], [-5.03, -2.5, 8.298], [-5.047, 0.004, 8.333], [-2.5, -2.53, 8.324], [-2.51, -5.027, 8.33], [-2.518, 2.517, 8.322], [-5.038, 2.493, 8.336], [-2.522, -0.018, 8.319], [-6.307, 1.127, 10.597], [-7.101, -1.552, 11.247], [-2.17, -0.03, 11.783], [-3.388, -2.743, 12.098], [-5.071, -1.066, 12.181], [-6.157, -3.771, 12.825], [-4.56, 1.02, 13.134], [-1.382, -2.495, 13.358], [-2.39, -5.233, 13.916], [-1.101, -0.428, 14.458], [-3.82, -1.625, 14.928], [-4.973, -4.498, 15.45], [-6.571, -2.681, 15.561], [-5.23, 2.136, 16.084], [-2.952, -4.069, 16.596], [-6.17, -0.638, 16.673], [-1.474, 0.731, 17.224], [-2.666, -1.993, 17.679], [-5.417, -3.216, 18.245], [-3.862, -6.232, -14.243], [-7.359, -3.03, -14.026], [-5.086, -9.035, -13.769], [-7.788, -10.061, -13.097], [-6.149, -11.772, -12.993], [-6.308, -5.427, -12.711], [-7.269, -8.04, -12.178], [-4.932, -13.858, -11.489], [-6.297, -5.028, -9.204], [-3.77, -7.557, -9.222], [-3.779, -10.083, -9.212], [-8.82, -10.056, -9.22], [-6.286, -10.091, -9.203], [-6.277, -12.599, -9.222], [-8.825, -7.552, -9.204], [-6.283, -7.53, -9.186], [-6.288, -9.627, -7.939], [-3.78, -9.623, -7.938], [-6.293, -4.583, -7.922], [-6.29, -7.999, -7.924], [-3.777, -8.008, -7.924], [-6.296, -13.047, -7.925], [-8.806, -9.614, -7.918], [-8.81, -8.004, -7.913], [-7.558, -4.956, -7.133], [-5.031, -9.992, -7.13], [-7.546, -9.993, -7.131], [-2.52, -7.634, -7.128], [-5.034, -7.631, -7.13], [-7.559, -12.672, -7.132], [-7.549, -7.628, -7.127], [-5.037, -12.667, -7.127], [-7.55, -3.781, -6.142], [-5.037, -11.329, -6.312], [-7.553, -6.292, -6.315], [-5.035, -8.815, -6.145], [-7.558, -11.332, -6.316], [-5.034, -13.846, -6.141], [-7.552, -8.812, -6.145], [-5.034, -6.295, -6.315], [-3.776, -8.815, -5.294], [-6.294, -6.296, -5.388], [-6.299, -11.329, -5.388], [-8.809, -8.811, -5.293], [-6.293, -3.777, -5.291], [-3.775, -11.33, -5.389], [-6.293, -13.849, -5.29], [-6.293, -8.813, -5.293], [-8.812, -10.078, -4.449], [-6.293, -5.046, -4.448], [-6.296, -7.546, -4.449], [-3.776, -10.083, -4.449], [-8.812, -7.542, -4.449], [-6.294, -10.082, -4.448], [-3.776, -7.545, -4.449], [-6.295, -12.579, -4.446], [-5.035, -12.589, -3.561], [-5.035, -10.071, -3.561], [-5.035, -7.553, -3.561], [-7.553, -10.071, -3.561], [-7.553, -7.553, -3.561], [-7.553, -5.036, -3.561], [-5.035, -15.106, -3.561], [-7.553, -12.589, -3.561], [-5.035, -11.33, -2.67], [-5.035, -8.812, -2.67], [-5.035, -6.294, -2.67], [-7.553, -8.812, -2.67], [-7.553, -6.294, -2.67], [-7.553, -3.777, -2.67], [-5.035, -13.848, -2.67], [-7.553, -11.33, -2.67], [-8.812, -8.812, -1.78], [-8.812, -6.294, -1.78], [-3.777, -8.812, -1.78], [-6.294, -11.33, -1.78], [-6.294, -8.812, -1.78], [-6.294, -6.294, -1.78], [-8.812, -11.33, -1.78], [-3.777, -6.294, -1.78], [-8.812, -7.553, -0.89], [-3.777, -10.071, -0.89], [-3.777, -7.553, -0.89], [-6.294, -10.071, -0.89], [-6.294, -7.553, -0.89], [-6.294, -5.036, -0.89], [-8.812, -10.071, -0.89], [-6.294, -12.589, -0.89], [-7.553, -10.071, 0.0], [-7.553, -7.553, 0.0], [-7.553, -5.036, 0.0], [-5.035, -12.589, 0.0], [-5.035, -10.071, 0.0], [-5.035, -7.553, 0.0], [-7.553, -12.589, 0.0], [-5.035, -15.106, 0.0], [-7.553, -8.812, 0.89], [-7.553, -6.294, 0.89], [-7.553, -3.777, 0.89], [-5.035, -11.33, 0.89], [-5.035, -8.812, 0.89], [-5.035, -6.294, 0.89], [-7.553, -11.33, 0.89], [-5.035, -13.848, 0.89], [-6.294, -11.33, 1.78], [-6.294, -8.812, 1.78], [-6.294, -6.294, 1.78], [-8.812, -8.812, 1.78], [-8.812, -6.294, 1.78], [-3.777, -8.812, 1.78], [-3.777, -6.294, 1.78], [-8.812, -11.33, 1.78], [-6.294, -10.071, 2.67], [-6.294, -7.553, 2.67], [-6.294, -5.036, 2.67], [-8.812, -7.553, 2.67], [-3.777, -10.071, 2.67], [-3.777, -7.553, 2.67], [-6.294, -12.589, 2.67], [-8.812, -10.071, 2.67], [-5.035, -12.589, 3.561], [-5.035, -10.071, 3.561], [-5.035, -7.553, 3.561], [-7.553, -10.071, 3.561], [-7.553, -7.553, 3.561], [-7.553, -5.036, 3.561], [-5.035, -15.106, 3.561], [-7.553, -12.589, 3.561], [-5.036, -8.812, 4.406], [-7.552, -11.332, 4.499], [-5.035, -13.848, 4.405], [-7.551, -6.294, 4.499], [-7.551, -3.777, 4.407], [-5.034, -11.329, 4.498], [-7.554, -8.812, 4.403], [-5.035, -6.295, 4.499], [-3.777, -8.809, 5.254], [-8.811, -8.81, 5.253], [-6.293, -8.809, 5.255], [-8.811, -6.295, 5.421], [-8.812, -11.327, 5.422], [-6.296, -13.846, 5.254], [-6.293, -11.332, 5.422], [-6.293, -6.292, 5.425], [-8.815, -7.633, 6.239], [-6.294, -9.992, 6.238], [-3.773, -7.631, 6.238], [-3.774, -9.992, 6.237], [-6.291, -4.956, 6.246], [-8.814, -9.987, 6.235], [-6.291, -7.631, 6.241], [-6.295, -12.667, 6.24], [-5.033, -9.617, 7.029], [-7.553, -8.0, 7.03], [-5.038, -13.042, 7.03], [-7.553, -4.582, 7.033], [-7.55, -2.964, 7.036], [-5.031, -7.999, 7.04], [-7.554, -9.619, 7.037], [-5.034, -4.587, 7.048], [-5.034, -15.144, 8.285], [-7.556, -10.066, 8.305], [-7.552, -7.536, 8.317], [-5.036, -10.065, 8.318], [-5.038, -12.562, 8.31], [-5.035, -5.041, 8.32], [-7.555, -5.04, 8.325], [-5.033, -7.543, 8.316], [-8.812, -6.413, 10.662], [-9.618, -9.097, 11.264], [-4.69, -7.555, 11.824], [-5.903, -10.276, 12.112], [-7.587, -8.611, 12.191], [-8.666, -11.323, 12.826], [-7.089, -6.533, 13.171], [-3.901, -10.037, 13.375], [-4.926, -12.78, 13.919], [-3.614, -7.982, 14.481], [-6.34, -9.172, 14.947], [-7.495, -12.037, 15.456], [-9.098, -10.231, 15.558], [-7.747, -5.416, 16.1], [-5.475, -11.616, 16.607], [-8.701, -8.188, 16.668], [-3.981, -6.826, 17.236], [-5.186, -9.542, 17.703], [-7.946, -10.749, 18.246]]}}], "notes_on_the_results": {"notes": ["at electron barriers under 0.36 eV the Fermi level is inside r²SCAN's own conduction band, whose electrons may hold the barrier up", "the search could add or remove atoms at the chemical potentials given, as if from a reservoir, and the interface energy includes what that gained; had the two crystals been their only source, with pure elements left over, the same cells would give −3.05 J/m², or less if those elements reacted in turn", "the learned potential has this contact's own cell up to 6% from r²SCAN's, so its choice of cells is less sure"]}, "run_times": ["structure search with the learned potential PET-MAD (187 atoms): 1,518 s on 16 vCPUs (AMD EPYC).", "r²SCAN relaxation in our DFT code (187 atoms): 397 s on 16 vCPUs (AMD EPYC).", "r²SCAN relaxation of the bulk contact, strained and unstrained, in our DFT code (8 atoms): 187 s on 4 vCPUs (AMD EPYC).", "relaxation with the learned potential PET-MAD (374 atoms): 488 s on 60 vCPUs (Intel Xeon).", "r²SCAN relaxation in our DFT code (374 atoms): 1,770 s on 60 vCPUs (Intel Xeon).", "r²SCAN single point in our DFT code (374 atoms): 877 s on 60 vCPUs (Intel Xeon)."]}